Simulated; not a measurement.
{"formula": "Rh2(SO4)3", "space_group": "R-3", "property": "large polarons", "method": {"name": "r²SCAN, by Fröhlich's model and Feynman's solution of it, from the band masses, the Born charges and the vibrations at Γ", "program": "dft", "known_error": "In our tests on six simple semiconductors and halides, the electrons' coupling lay within 20% of the value that follows from measurements in five (listed by Devreese, arXiv:cond-mat/0004497) and was half of it in CuCl (whose measured phonon we took from memory), and holes, edges of d or f bands and compounds of Pb, Bi or Po weren't tested."}, "notes": ["Masses are in electron masses, at the polar phonons' energy from each band edge, and α is the Fröhlich coupling. The model leaves out short-range forces, which can trap a carrier whatever its α.", "Here k is in the reciprocal vectors of the cell that is given.", "The remaining notes are on the crystal's structure and ground state.", "In our tests on compounds of Rh, Ir, Pd, Pt or Au with oxygen or a halogen, the gap in r²SCAN was typically 30 to 50% narrower than HSE06's, which may itself be too wide."], "structure": {"cell": {"a": 8.128, "c": 22.187}, "sites": [["Rh", "6c", 0, 0, 0.1432], ["Rh", "6c", 0, 0, 0.346], ["S", "18f", 0.0021, 0.2933, 0.7495], ["O", "18f", 0.0021, 0.7873, 0.1909], ["O", "18f", 0.0529, 0.2163, 0.0869], ["O", "18f", 0.0976, 0.2357, 0.3999], ["O", "18f", 0.0963, 0.5279, 0.3701]], "relaxed_in": "r²SCAN", "starting_structure": "a calculated one from the Materials Cloud three-dimensional crystals database, as copied in the data set Massive Atomic Diversity"}, "values": {"electron_frohlich_coupling": 3.04, "electron_polaron_binding_meV": null, "electron_polaron_mass_m_e": null, "hole_frohlich_coupling": 4.77, "hole_polaron_binding_meV": null, "hole_polaron_mass_m_e": null, "mean_longitudinal_polar_phonon_meV": 81}, "ground_state": {"method": "r²SCAN", "program": "dft", "energy_above_hull_meV_per_atom": 0, "magnetic_order": "none"}, "notes_on_the_results": {"notes": ["ε∞ is 4.29 and ε₀ is 6.96, and 1/ε∞ − 1/ε₀, as a mean over directions, is 0.0890. The longitudinal polar modes that screen most lie between 28 and 153 meV. One mean stands for them only roughly.", "Electrons, at Γ: the conductivity mass is 5.2, and α uses ⟨√m⟩² = 6.1, over 2 bands. Summed over the polar modes, α is 3.04, and with a mean phonon of 81 meV the length √(ħ/2mω) is 2.8 Å. The polaron is bound by 258 meV, and its mass is 10. The bands' mixing, which is left out, would make the polaron heavier. By direction and band, the masses run from about 2.3 to 31 or more, so one mass stands for them only roughly. The polaron's binding and mass count as no value, and α is rough, since the length is too short for a model that treats the crystal as a continuum.", "Holes, at a point near k = (0.53, −0.05, 0.07): the conductivity mass is 11, and α uses ⟨√m⟩² = 15. Summed over the polar modes, α is 4.77, and with a mean phonon of 81 meV the length √(ħ/2mω) is 1.8 Å. The polaron is bound by 416 meV, and its mass is 63. With the band's anisotropy, the coupling is taken to add to the polaron's mass as α = 5.70 would in a round band. By direction and band, the masses run from about 4.5 to 40 or more, so one mass stands for them only roughly. The polaron's binding and mass count as no value, and α is rough, since the length is too short for a model that treats the crystal as a continuum."]}, "run_times": {"this_property": ["r²SCAN DFPT Γ-point phonons, permittivity and Born charges with their ground state (34 atoms, 50 k-points, further k-points of its own for the field's response): 2.0 min on 16 vCPUs (AMD EPYC).", "r²SCAN single point with band energies, 2 runs (34 atoms, 25 k-points): 29 s (bands at 77 k-points) and 86 s (bands at 393 k-points) on 16 vCPUs (AMD EPYC).", "r²SCAN single point with band energies (34 atoms, 25 k-points, bands at 1 k-point): 13 s on 4 vCPUs (AMD EPYC).", "Together these used 64 vCPU-minutes."]}}